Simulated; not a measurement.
{"formula": "YScZnGa", "space_group": "F-43m", "property": "relaxed structure and formation energy", "method": {"name": "r²SCAN", "program": "dft", "known_error": "On alloys and other crystals with few anions or none in our tests, it missed measured formation enthalpies by 0.05 eV per atom and volumes by 1.5% on average. Its competing phases and elements may have used any of our builds. Put on one zero, their energies agreed within 0.13 meV per atom in nine of ten, but about one magnetic run in fifty ended in another state."}, "notes": ["A learned potential took the relaxation's first steps, and DFT finished it. No distortion of lower symmetry was looked for, except any that an order of spins or orbitals brings, so the crystal may be unstable against one.", "The hull is built from a list of measured and predicted phases of these elements, in the same method. Most of those were relaxed by a learned potential and then loosely by DFT, which in a few left the potential's cell as it was.", "In our tests the cohesive energies of 22 transition metals missed by 0.4 eV per atom on average, and a compound carries its elements' errors in proportion.", "The states at the Fermi level are averaged over about 0.1 eV.", "Our list of phases has no other structure of this formula, so none was compared."], "values": {"formation_energy_eV_per_atom": -0.534, "energy_above_hull_meV_per_atom": 55, "cohesive_energy_eV_per_atom": 3.65, "band_gap_eV": 0.0, "states_at_fermi_level_per_eV_per_atom": 0.64, "unenhanced_sommerfeld_coefficient_mJ_per_K2_per_mol_of_atoms": 1.5, "density_g_per_cm3": 5.43, "volume_Å3_per_atom": 20.56, "magnetic_order": "none", "dimensions_of_bonding": 3, "is_polar": false, "nearest_neighbours_Å": {"Sc–Zn": 2.99, "Y–Ga": 2.99, "Y–Zn": 2.99}, "neighbours": {"Y": "4 Ga at 2.99 Å, 4 Zn at 2.99 Å and 6 Sc at 3.45 Å", "Sc": "4 Zn at 2.99 Å, 4 Ga at 2.99 Å and 6 Y at 3.45 Å", "Zn": "4 Y at 2.99 Å and 4 Sc at 2.99 Å", "Ga": "4 Y at 2.99 Å and 4 Sc at 2.99 Å"}, "shortest_distances_of_other_pairs_Å": {"Zn–Ga": 3.45}, "lowest_mixture_of_other_formulas": [{"formula": "Y2Sc3Ga4", "space_group": "P2_1/c", "share_of_atoms": 0.562, "formation_energy_eV_per_atom": -0.721, "structure_is_from": "Alexandria"}, {"formula": "YZn2", "space_group": "Imma", "share_of_atoms": 0.188, "formation_energy_eV_per_atom": -0.453, "structure_is_by_analogy": true}, {"formula": "ScZn", "space_group": "Pm-3m", "share_of_atoms": 0.125, "formation_energy_eV_per_atom": -0.407, "structure_is_from": "the Materials Project"}, {"formula": "YZn", "space_group": "Pm-3m", "share_of_atoms": 0.125, "formation_energy_eV_per_atom": -0.385, "structure_is_from": "the Materials Project"}], "energy_above_that_mixture_meV_per_atom": 55}, "structure": {"cell": {"a": 6.903}, "sites": [["Y", "4a", 0, 0, 0], ["Sc", "4b", 0.5, 0.5, 0.5], ["Zn", "4c", 0.25, 0.25, 0.25], ["Ga", "4d", 0.75, 0.75, 0.75]], "relaxed_in": "r²SCAN", "before_relaxation": {"source": "a calculated one from the Alexandria database", "space_group": "F-43m", "cell": {"a": 6.934}, "sites": [["Y", "4a", 0, 0, 0], ["Sc", "4b", 0.5, 0.5, 0.5], ["Zn", "4c", 0.25, 0.25, 0.25], ["Ga", "4d", 0.75, 0.75, 0.75]]}}, "notes_on_the_results": {"notes": ["The formation energy is relative to hcp Y (ferromagnetic in r²SCAN, unlike the real metal; the moments lower that metal by about 40 meV per Y atom), hcp Sc (ferromagnetic in r²SCAN, unlike the real metal; the moments lower that metal by about 40 meV per Sc atom), hcp Zn and α-Ga.", "No lower state came from starting with parallel or opposed spins."]}, "run_times": {"relaxation_and_ground_state": ["The learned potential PET-MAD, first guess at the structure, which DFT may not use (4 atoms): 12 s on 4 vCPUs (AMD EPYC).", "r²SCAN single point, 14 runs: from 4 s (4 atoms, 432 k-points, light settings) to 23 s (8 atoms, 216 k-points, spin-polarised, light settings) on 4 vCPUs (AMD EPYC), summing to 2.6 min.", "r²SCAN relaxation, 2 runs (4 atoms, 4 steps): 9 s (8×8×8 k-mesh) and 15 s (14×14×14 k-mesh) on 4 vCPUs (AMD EPYC).", "r²SCAN single point with band energies (4 atoms, 8×8×8 k-mesh, bands at 108 k-points): 9 s on 4 vCPUs (AMD EPYC).", "Together these used 14 vCPU-minutes."]}}